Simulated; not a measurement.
{"formula": "Sc2CoAg", "space_group": "P4/mmm", "property": "Bader charges", "method": {"name": "r²SCAN, with Bader's analysis of the density", "program": "our DFT code", "known_error": "In our tests on over 100 crystals, our DFT code's and VASP's mean charges of an element differed by 0.01 e in the median, and by about 0.3 e at most, in perchlorates, where our DFT code's match a calculation with all the electrons."}, "notes": ["A Bader charge is not an oxidation state: in a salt it's usually smaller, and in an alloy it also counts how the atoms share the space.", "Our own script averages the atoms' charges, and gives any maximum of the density on a bond between two like atoms of a non-metal or metalloid to those atoms.", "Electrons between the atoms, as in an electride, count as an atom's unless the density has a maximum there.", "The remaining notes are on the crystal's structure and ground state.", "r²SCAN can give a metal moments that are too large, or that the real one lacks, and can choose the wrong order."], "values": {"mean_charges_e": {"Sc": 1.46, "Co": -1.66, "Ag": -1.27}, "mean_basin_volumes_Å3": {"Sc": 11.5, "Co": 22.0, "Ag": 26.0}}, "structure": {"cell": {"a": 3.202, "c": 6.936}, "sites": [["Sc", "2g", 0, 0, 0.2201], ["Co", "1c", 0.5, 0.5, 0], ["Ag", "1d", 0.5, 0.5, 0.5]], "relaxed_in": "r²SCAN", "starting_structure": "a calculated one from the Alexandria database"}, "ground_state": {"method": "r²SCAN", "program": "our DFT code", "energy_above_hull_meV_per_atom": 0, "magnetic_order": "antiferromagnetic"}, "run_times": {"this_property": ["Our DFT code, r²SCAN single point with Bader charges (8 atoms, 1,452 k-points, spin-polarised): 33 s on 16 vCPUs (AMD EPYC)."]}}